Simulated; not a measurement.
{"formula": "Mn3Pd2Au", "space_group": "P4/mmm", "property": "orbital make-up of the electronic states", "method": {"name": "r²SCAN, with Löwdin's projections of the states", "program": "our DFT code", "known_error": "In our tests on 61 crystals, our DFT code and VASP agreed within 0.05 eV on a centre and 1 point on a share nine times in ten, but another choice of orbitals often changes a share by 10 to 60% of itself, and typically moves a centre by 0.1 eV, or by 0.3 for an early metal's d and 0.7 for a metal's p."}, "notes": ["Our DFT code projects the states on free atoms' orbitals, made orthogonal by Löwdin's method, and our own script averages over energy, so counts and shares are approximate.", "A shell's centre is the mean energy of the middle 80% of its filled states, over all its element's atoms, and its marks are the means around their 10% and 90% points. Its count includes its share of the bonds, so a formally empty shell has one too.", "Energies are from the Fermi level, and states are counted down to −12 eV. A shell may have gaps between its marks, so its centre is a mean and needn't be a level. Weight in a distant band can pull a mark far out, and the centre too.", "Densities of states are of both spins, and are converged to about 5%, except beside narrow peaks and in dips. Those at the Fermi level are averaged over about 0.1 eV, so beside a steep edge they take in its tail.", "These states are calculated without spin–orbit coupling, which would split Au 5d.", "The remaining notes are on the crystal's structure and ground state.", "r²SCAN can give a metal moments that are too large, or that the real one lacks, and can choose the wrong order.", "r²SCAN's large moments on Mn made several metals' volumes over 5% too large in our tests."], "caution": "Some of these results are doubtful; see the notes after them.", "structure": {"cell": {"a": 2.871, "c": 11.116}, "sites": [["Mn", "1a", 0, 0, 0], ["Mn", "2g", 0, 0, 0.3233], ["Pd", "2h", 0.5, 0.5, 0.1614], ["Au", "1d", 0.5, 0.5, 0.5]], "relaxed_in": "r²SCAN", "starting_structure": "a calculated one from the Alexandria database"}, "values": {"filled_shells": {"Mn 3d": {"electrons_per_atom": 5.4, "centre_eV": -3.76, "lower_mark_eV": -5.5, "upper_mark_eV": -2.0}, "Pd 4d": {"electrons_per_atom": 9.4, "centre_eV": -3.7, "lower_mark_eV": -5.4, "upper_mark_eV": -2.0}, "Au 5d": {"electrons_per_atom": 9.7, "centre_eV": -5.25, "lower_mark_eV": -6.7, "upper_mark_eV": -3.2}}, "states_at_the_fermi_level_per_eV_per_atom": 0.24, "mean_states_per_eV_per_atom_in_ranges_from_the_fermi_level": {"−1.5 to 0 eV": 0.31, "−0.3 to 0 eV": 0.24, "0 to 0.3 eV": 0.25, "0 to 1.5 eV": 0.93}, "shares_at_the_fermi_level_percent": {"Mn 3d": 31, "Pd 4d": 9, "Au 5d": 7, "the rest": 53}, "states_at_the_fermi_level_per_eV_per_atom_of_its_element": {"Mn 3d": 0.15, "Pd 4d": 0.066, "Au 5d": 0.1}}, "ground_state": {"method": "r²SCAN", "program": "our DFT code", "energy_above_hull_meV_per_atom": 22, "magnetic_order": "antiferromagnetic"}, "notes_on_the_results": {"notes": ["Within 1.5 eV of the Fermi level the density of states, per eV and atom and averaged over about 0.1 eV, is highest (1.56) at +1.20 eV. Within 1.5 eV of the Fermi level it is lowest (0.23) at −0.40 eV.", "The rest of the states lies in shells that aren't named, such as most elements' outer s, or in no orbital, as between the atoms. At the Fermi level it is so large that the named shells are a poor description. Most metals' empty p shells aren't projected on, so their neighbours' counts and shares take in part of that weight.", "The remaining notes are on the crystal's structure and ground state.", "The crystal's relaxation moved far from the starting structure."]}, "run_times": {"this_property": ["Our DFT code, r²SCAN single point with density of states (12 atoms, 9×9×9 k-mesh, 17×17×17 k-mesh for the density of states, spin-polarised): 2.1 min on 16 vCPUs (Intel Xeon)."]}}